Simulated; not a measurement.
{"formula": "MgVN2", "space_group": "P2/c", "property": "band gap", "method": {"name": "HSE06, without phonons or spin–orbit coupling", "program": "dft", "known_error": "In our tests on 44 magnetic insulators of 3d metals, HSE06 missed the measured gap, mostly an edge of absorption, by 0.7 eV on average, and was usually too wide."}, "notes": ["Whether the gap is direct is judged in the zone of the magnetic cell, which is twice as large as the crystal's primitive cell and folds its bands.", "HSE06 can open a false gap in a magnetic chalcogenide, pnictide or intermetallic compound of V, Cr, Fe, Co or Ni that is really a metal, or make a real gap far too wide: in one of our tests three times the measured one.", "The remaining notes are on the crystal's structure and ground state.", "r²SCAN can choose the wrong magnetic order, or give one to a crystal that really has none."], "caution": "Some of these results are doubtful; see the notes after them.", "values": {"band_gap_eV": 1.49, "gap_type": "indirect", "least_direct_gap_eV": 1.63, "sizes_of_the_largest_moments_within_atomic_spheres_μB": {"V": 0.77}}, "structure": {"cell": {"a": 5.277, "b": 2.952, "c": 5.102, "beta": 109.02}, "sites": [["Mg", "2e", 0, 0.2342, 0.25], ["V", "2f", 0.5, 0.6773, 0.25], ["N", "4g", 0.2683, 0.2615, 0.0075]], "relaxed_in": "r²SCAN", "starting_structure": "a calculated one from the Alexandria database"}, "ground_state": {"method": "r²SCAN", "program": "dft", "energy_above_hull_meV_per_atom": 28, "band_gap_eV": 0.15, "magnetic_order": "antiferromagnetic"}, "notes_on_the_results": {"notes": ["HSE06's state is the lower of two that were found with the d or f orbitals filled differently, by 9 meV per atom.", "The remaining notes are on the crystal's structure and ground state.", "The crystal's relaxation began in space group R-3m with 4 atoms in the primitive cell, and didn't keep that symmetry.", "The pattern of the opposed spins is in doubt, since the order that was lowest in rougher runs seems to lack a change of structure by which the ground state gained.", "Against the structure on which the magnetic orders were first compared, the lowest one's relaxation shifts atoms by up to 0.21 Å.", "Calculated moments can open a gap as narrow as this crystal's in one that is really a metal, as r²SCAN's do in TaSe₂, though a real gap may also be wider."]}, "run_times": {"this_property": ["HSE06 single point with band energies, 4 runs (16 atoms, 48 k-points, spin-polarised): from 23 s (bands at 7 k-points) to 53 s (bands at 16 k-points) on 16 vCPUs (AMD EPYC), summing to 2.9 min.", "PBEsol+U single point, 6 runs (16 atoms, 20 k-points, spin-polarised): 5 to 12 s each on 4 vCPUs (AMD EPYC), summing to 52 s.", "PBEsol+U search for the lowest filling of the orbitals (16 atoms, 20 k-points, spin-polarised, light settings): 2.5 min on 4 vCPUs (AMD EPYC).", "Together these used 59 vCPU-minutes."]}}